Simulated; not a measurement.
{"formula": "YAgSe2", "space_group": "P2_12_12_1", "property": "point defect", "of": {"defect": "interstitial Y"}, "method": {"name": "HSE06 supercell at one k-point, with the atoms held where r²SCAN left them after a search in PBEsol, and corrected for its size", "program": "VASP 6.6.1, with our DFT code for the band gap and the permittivities, and pydefect 0.10.1 for the correction"}, "notes": ["Charges from +3 to −3 were calculated, in a supercell of 64 atoms whose images lie 10.9 Å apart. There, at one mean-value k-point, away from Γ, VASP relaxed 18 defect structures with PBEsol, and then, with r²SCAN, the best at each charge that the defect held. A relaxation stops, often at its first step in the second functional, once it is predicted to gain under 4 meV more in the first or 8 meV in the second, and that gain is counted. One that runs out of steps may have up to 50 meV left. The size correction (after Kumagai and Oba) uses a static permittivity of 14.6 to 17.3 by axis.", "VASP then ran HSE06 on six of the defect's structures and on the perfect cell, with the atoms held. Those are the states that were stable in r²SCAN or might become so, and the hybrid hasn't tested any other charge. The valence-band top is the perfect cell's highest level, moved by r²SCAN's step from its k-point to the true top, and the gap of 2.1 eV is HSE06's by our DFT code.", "The remaining notes are on the crystal's structure and ground state.", "A real form can lie above another if it is made at high pressure or temperature. DFT can also misrank two forms, as r²SCAN puts rutile above anatase, and hcp Co above bcc.", "r²SCAN puts Cu's and Ag's filled d levels too high, so such a compound's gap is typically 0.6 to 1.1 eV too narrow, and can close."], "caution": "Some of these results are doubtful; see the notes after them.", "values": {"host_band_gap_eV": 2.06, "stable_charges": [3, 2, 1, 0], "transition_levels": [{"charges": "+3/+2", "above_valence_band_eV": 1.44, "below_conduction_band_eV": 0.61}, {"charges": "+2/+1", "above_valence_band_eV": 1.86, "below_conduction_band_eV": 0.2}, {"charges": "+1/0", "above_valence_band_eV": 1.91, "below_conduction_band_eV": 0.15}]}, "structure": {"cell": {"a": 4.243, "b": 6.821, "c": 13.787}, "sites": [["Ag", "4a", 0.005, 0.2051, 0.3743], ["Y", "4a", 0.2302, 0.7055, 0.3725], ["Se", "4a", 0.2305, 0.5905, 0.7262], ["Se", "4a", 0.2349, 0.991, 0.5258]], "relaxed_in": "r²SCAN", "starting_structure": "a calculated one from the Materials Project"}, "ground_state": {"method": "r²SCAN", "program": "our DFT code", "energy_above_hull_meV_per_atom": 10, "magnetic_order": "none"}, "notes_on_the_results": {"notes": ["From another starting structure this defect rearranged the whole cell, so a lower form exists, its energies are upper limits, and its levels may be wrong.", "As the Fermi level rises through the gap, the defect's charge goes from +3 to +2, then +1, then 0. (+3/+2) lies 1.44 eV above the valence-band top and 0.61 eV below the conduction-band bottom. (+2/+1) lies 1.86 eV above the valence-band top and 0.20 eV below the conduction-band bottom. (+1/0) lies 1.91 eV above the valence-band top and 0.15 eV below the conduction-band bottom. No negative state was found to be stable in the gap (though the crossing (0/−1) lies only 0.09 eV inside the conduction band).", "Counting from the valence-band top, the study from r²SCAN's energies, in the same gap, has (+3/+2) at 1.39 eV; (+2/+1) at 1.76 eV; (+1/0) at 1.82 eV; (0/−1) at 2.04 eV. Not all of that study's levels are settled.", "At a charge of +3, it has 6 Se at 2.73 to 3.10 Å, and one Ag atom has moved 2.3 Å away from it. At a charge of +2, with one unpaired electron and 34% of the atoms' spin on one Y, it has 6 Se at 2.70 to 3.16 Å, and one Ag atom has moved 2.3 Å away from it. At a charge of +1, it has 5 Se at 2.71 to 3.06 Å and 1 Ag at 2.87 Å, and one Ag atom has moved 1.5 Å away from it. At a charge of 0, with one unpaired electron and 52% of the atoms' spin on two Y, it has 5 Se at 2.72 to 3.12 Å and 2 Ag at 2.89 to 3.28 Å, and one Ag atom has moved 1.5 Å away from it.", "At a charge of +3 at least one starting structure didn't settle, or rearranged the whole cell, and is left out.", "Each charge's spin was chosen at a k-point that splits degenerate levels, and in PBEsol unless another came close there, so a higher one may be the true one. Only its likeliest places were calculated, so a lower one may have been missed. At a charge of +3 and +2 it has pushed one Ag so far that it may have taken that atom's site, and left that atom as the interstitial. The two may then cost less apart. Only the nearest neighbours are listed, so longer bonds may be left out.", "The charge +1 is stable by only 0.02 eV, which is within this method's error, so it may not be stable at all.", "The remaining notes are on the crystal's structure and ground state.", "The crystal lies 10 meV per atom above another structure of this formula, one built by analogy with a form of YAgTe₂, in space group P-42_1m."], "on_the_method": {"known_error": "This sort of defect wasn't checked systematically, but donors' levels deeper than 0.1 eV were 0.3 eV from measured ones on average, and anion vacancies' 0.5 eV."}}, "run_times": {"this_property": ["Our DFT code, r²SCAN single point (16 atoms, 24 k-points): 18 s on 4 vCPUs (AMD EPYC).", "Our DFT code, HSE06 single point with band energies (16 atoms, 24 k-points, bands at 2 k-points): 3.4 min on 16 vCPUs (AMD EPYC).", "Our DFT code, r²SCAN single point with band energies (16 atoms, 64 k-points, bands at 4 k-points): 32 s on 4 vCPUs (AMD EPYC).", "Our DFT code, r²SCAN DFPT Γ-point phonons, permittivity and Born charges with their ground state (16 atoms, 48 k-points, further k-points of its own for the field's response): 3.0 min on 16 vCPUs (AMD EPYC).", "pydefect, finite-size charge corrections, 29 runs: 2 to 4 s each on 4 vCPUs (AMD EPYC), summing to 76 s.", "Its runs, timed or not, include those on the perfect crystal, and the semilocal search for the defect's structures."]}}